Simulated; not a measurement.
{"formula": "KSb4F13", "space_group": "I4/m", "property": "refractive index and optical absorption", "method": {"name": "r²SCAN+rVV10 by independent particles, moved to HSE06's gap, without excitons, local fields, phonons or spin–orbit coupling", "program": "dft", "known_error": "In our tests on 54 crystals with direct gaps over 1.2 eV, it missed the refractive index measured below the gap by 3% on average, while Abbe numbers were about a quarter too high, and absorption near the edge was often only half the measured."}, "notes": ["Local fields would lower the index and the absorption most for light polarised perpendicular to its chains. If p, d or f levels of Sb form a band edge, spin–orbit coupling mixes them, which can brighten a weak or forbidden transition, though not one that parity forbids, and can shrink the spread between polarisations.", "The onsets rest on HSE06's gap, which is too narrow in such halides, and leave out excitons, which lower a real edge and so take back part of that error. In our tests on five, that gap lay from 1.5 eV under the measured edge of absorption to 0.3 above it.", "Coordinates of k are in the reciprocal axes of the conventional cell.", "The remaining notes are on the crystal's structure and ground state.", "A real form can lie above another if it is made at high pressure or temperature. DFT can also misrank two forms, as r²SCAN puts rutile above anatase, and hcp Co above bcc.", "The gap of a halide in r²SCAN+rVV10 is typically 25 to 35% too narrow, by our tests."], "caution": "The crystal's structure or ground state is in some doubt; see the notes after the results.", "values": {"refractive_index_at_long_wavelengths": 1.68, "electronic_permittivity": 2.81, "refractive_index_at_589_nm": 1.7, "refractive_index_at_589_nm_by_polarisation": {"across c": 1.69, "along c": 1.71}, "birefringence_at_long_wavelengths": 0.016, "birefringence_at_589_nm": 0.018, "abbe_number": 39, "onset_of_direct_absorption_at_1_per_μm_eV": 6.15, "onset_above_band_gap_eV": 0.14, "onset_of_direct_absorption_at_10_per_μm_eV": 6.47, "direct_absorption_at_589_nm_per_μm": 0, "efficiency_of_an_ideal_solar_cell_0.5_μm_thick_by_direct_absorption_percent": 0.0}, "structure": {"cell": {"a": 9.913, "c": 5.556}, "sites": [["K", "2a", 0, 0, 0], ["Sb", "8h", 0.2256, 0.4944, 0], ["F", "2b", 0, 0, 0.5], ["F", "8h", 0.0683, 0.6178, 0], ["F", "16i", 0.1123, 0.2041, 0.2516]], "relaxed_in": "r²SCAN+rVV10", "starting_structure": "a calculated one from the Materials Project"}, "ground_state": {"method": "r²SCAN+rVV10", "program": "dft", "energy_above_hull_meV_per_atom": 63, "magnetic_order": "none"}, "notes_on_the_results": {"notes": ["Every transition is moved up by 0.92 eV, which makes the least direct gap 6.12 eV, as in HSE06. The band gap in HSE06 is 6.02 eV, and without phonons nothing is absorbed between the two.", "The transition across r²SCAN+rVV10's least direct gap, at the zone-boundary point k = (0.5, 0.5, 0.5), is forbidden or nearly so: its Kane energy 2|p|²/m is under 0.01 eV. The first transition at that point whose mean Kane energy is 1 eV or more lies 0.62 eV higher.", "Some polarisation reaches 1 per μm at 6.14 eV, and at 6.45 eV all of them do, a spread of 0.32 eV. By axis, it is first reached at 6.14 eV across c and 6.45 eV along c.", "Up to 13 eV, the mean ε₂, smoothed by 0.1 eV, has 5 peaks, of which the lowest in energy and the most prominent are 3.9 at 6.8 eV, 4.0 at 7.4 eV, 4.0 at 7.8 eV and 3.2 at 10.2 eV.", "The remaining notes are on the crystal's structure and ground state.", "The crystal lies 63 meV per atom above another structure of this formula, one from the Materials Project in space group I-4."]}, "run_times": {"this_property": ["HSE06 single point with band energies (18 atoms, 24 k-points, bands at 3 k-points): 18 s on 16 vCPUs (AMD EPYC).", "r²SCAN+rVV10 single point with independent-particle optics (18 atoms, 81 k-points, 138 bands, k·p interpolation between the k-points): 43 s on 4 vCPUs (AMD EPYC).", "r²SCAN+rVV10 single point with independent-particle optics (18 atoms, 81 k-points, 1 k-point for the optics, 36 empty bands): 26 s on 4 vCPUs (AMD EPYC).", "Together these used 9.4 vCPU-minutes."]}}